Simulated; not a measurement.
{"formula": "C7H6S4", "space_group": "P2_1/c", "property": "refractive index and optical absorption", "method": {"name": "r²SCAN+rVV10 by independent particles, moved to HSE06's gap, without excitons, local fields, phonons or spin–orbit coupling", "program": "dft", "known_error": "In our tests on three crystals of molecules or rare-gas atoms the refractive index was 6 to 9% too high, partly because their relaxed cells are denser than the measured ones."}, "notes": ["Local fields, which are strong in a molecule or a molecular ion, would lower the index most along its bonds, and can halve the birefringence.", "The onsets rest on HSE06's gap, which is too narrow in such crystals, and leave out excitons, which lower a real edge and so take back much of that error, or reverse it. In our two tests, that gap lay 0.3 and 0.4 eV above the measured edge of absorption.", "Coordinates of k are in the reciprocal axes of the conventional cell.", "The remaining notes are on the crystal's structure and ground state.", "In a crystal of molecules, the gap in r²SCAN+rVV10 was typically 35 to 45% narrower than by G₀W₀ in our tests."], "structure": {"cell": {"a": 8.178, "b": 10.179, "c": 10.143, "beta": 92.33}, "sites": [["C", "4e", 0.0598, 0.0773, 0.29], ["C", "4e", 0.1241, 0.1542, 0.9454], ["C", "4e", 0.1593, 0.0964, 0.4149], ["C", "4e", 0.1868, 0.2127, 0.4809], ["C", "4e", 0.2392, 0.5094, 0.9825], ["C", "4e", 0.325, 0.0262, 0.5968], ["C", "4e", 0.3532, 0.7257, 0.0852], ["H", "4e", 0.0196, 0.127, 1.0038], ["H", "4e", -0.0047, 0.6687, 0.2459], ["H", "4e", -0.0392, 0.4926, 0.8054], ["H", "4e", 0.1349, 0.0366, 0.213], ["H", "4e", 0.2182, 0.0787, -0.0398], ["H", "4e", 0.083, 0.1526, 0.8419], ["S", "4e", 0.2406, 0.675, 0.9458], ["S", "4e", 0.3099, 0.1922, 0.6236], ["S", "4e", 0.4017, 0.6185, 0.6129], ["S", "4e", 0.4149, 0.5977, 0.1897]], "relaxed_in": "r²SCAN+rVV10", "starting_structure": "a measured one from the Crystallography Open Database"}, "values": {"refractive_index_at_long_wavelengths": 2.08, "electronic_permittivity": 4.34, "refractive_index_at_589_nm": 2.27, "refractive_index_at_589_nm_by_polarisation": {"at 32° from a": 1.73, "at 34° from c": 2.23, "along b": 2.73}, "birefringence_at_long_wavelengths": 0.709, "birefringence_at_589_nm": 1.001, "abbe_number": null, "onset_of_direct_absorption_at_1_per_μm_eV": 2.65, "onset_above_band_gap_eV": 0.06, "onset_of_direct_absorption_at_10_per_μm_eV": 2.72, "direct_absorption_at_589_nm_per_μm": 0, "efficiency_of_an_ideal_solar_cell_0.5_μm_thick_by_direct_absorption_percent": 9.4}, "ground_state": {"method": "r²SCAN+rVV10", "program": "dft", "energy_above_hull_meV_per_atom": 159, "magnetic_order": "none"}, "notes_on_the_results": {"notes": ["Every transition is moved up by 0.59 eV, which makes the least direct gap 2.65 eV, as in HSE06. The band gap in HSE06 is 2.59 eV, and without phonons nothing is absorbed between the two.", "The transition across r²SCAN+rVV10's least direct gap, at a point near k = (0.5, 0.26, 0), is weak: its Kane energy 2|p|²/m is 0.51 eV, as a mean over polarisations. The first transition at that point whose mean Kane energy is 1 eV or more lies 1.99 eV higher. But absorption is strong just above that gap, so the transition across the least direct gap doesn't describe the edge.", "Some polarisation reaches 1 per μm at 2.65 eV, and at 2.79 eV all of them do, a spread of 0.14 eV. The first polarisation lies along b and the last at 42° from c, 90° apart.", "Up to 10 eV, the mean ε₂, smoothed by 0.1 eV, has peaks of 3.4 at 2.9 eV, 3.3 at 5.1 eV and 3.7 at 5.9 eV.", "The mean index rises by 0.3187 from 656 to 486 nm, for an Abbe number of 4.0, which doesn't count, since the crystal absorbs at or near those wavelengths.", "Sunlight (AM1.5G) offers 5.2 mA/cm² above the band gap of 2.59 eV, of which a film 500 nm thick on a mirror, with no reflection at its front, absorbs 4.5 by direct transitions. With only the radiative loss of a perfect absorber with that gap, a film's efficiency would be 9.4%.", "The remaining notes are on the crystal's structure and ground state.", "Its volume ends 7% smaller than in the measured structure from which it began. The calculation leaves out thermal and zero-point expansion."]}, "run_times": {"this_property": ["HSE06 single point with band energies (68 atoms, 12 k-points, bands at 8 k-points): 58 s on 32 vCPUs (Intel Xeon).", "r²SCAN+rVV10 single point with independent-particle optics (68 atoms, 24 k-points, 303 bands, k·p interpolation between the k-points): 61 s on 16 vCPUs (Intel Xeon).", "r²SCAN+rVV10 single point with independent-particle optics (68 atoms, 24 k-points, 1 k-point for the optics, 93 empty bands): 20 s on 16 vCPUs (AMD EPYC).", "Together these used 53 vCPU-minutes."]}}